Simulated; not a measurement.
{"step": "Si–H → bare Si + H on a nearby anion", "site": "a dangling bond on Si, backed by three Si", "place": "0.9 Å into the Si from interface 1, the upper (001) face of Si under Al₂O₃", "stack": "Al₂O₃ on Si(001)", "series": ["the step X–H → bare X + H on a nearby anion (X is the site's own atom), at the dangling bonds in a stack of Al₂O₃ on Si(001)"], "model": "The clean cell has 255 atoms and is 10.9 × 10.9 Å in the plane. It repeats 17 Å of Si and 15 Å of amorphous Al₂O₃, with no vacuum. The cell is a periodic stack of 17 Å of Si(001), at its own r²SCAN lattice in the plane, and 15 Å of amorphous Al₂O₃, of about 3.2 g/cm³. The channel's two faces have 24 Si–O and 4 Si–H bonds, and 2 Si–Si between their own atoms. The film has just enough oxygen to close every shell. The learned potentials NEP89 and PET-MAD melted the film and cooled it over about 110 ps, with restraints that kept the faces' chosen bonds, the layers and a small dipole, and kept it from crystallising. It was chosen from several such quenches for a clean gap and a weak field in the channel, in r²SCAN. r²SCAN made and undid 12 defects in it, to let it settle, and relaxed its atoms and its period. A real interface has many local structures, and this is only one model. The disorder of so small a cell leaves a built-in field of about 0.7 V/nm in the film, in HSE06, which shifts its levels with depth.", "method": "Plane-wave PAW DFT in our DFT code, with waves that fade out about a cutoff of 510 eV and end at 561, the one k-point (¼, ¼, ¼) and 0.01 eV of Gaussian smearing. A model of springs sketched routes for this step, with its possible partners and the sides from which they meet. A learned potential followed those, and proposed 4 routes. The meta-GGA r²SCAN took a single point at each one's top, and relaxed the ends of the lowest 1, with all atoms free in a fixed lattice. It ran a climbing-image nudged elastic band of five inner images on 1 of them. The screened hybrid HSE06 then relaxed that route's ends and band again. The values in the double range-separated hybrid HISS are single points on HSE06's structures. The values in the GGA RPBE are single points on r²SCAN's structures. The periodic images of each stage's fitted dipole are removed by this study's own model of layered dielectrics. Every functional's start, top and end were solved with a search for lower electronic states. This is one step at one site of one model, and another mechanism can be lower. The energies have no vibrations, tunnelling or temperature.", "known_errors": "Against 10 measured activation energies of H₂'s reaction with dangling bonds and of the H's loss, with zero-point terms, HSE06 was 0.35 eV off on average (16% of their size). That missed our marks, but beat predicting no change between like cases. The others' mean misses were: HISS 0.36 eV (17%), r²SCAN 0.39 eV (18%). At the Si and Ge of a channel, its barriers counted from H₂ in the gas were on average 0.33 eV too low (21%), and its energies to free an H atom 0.48 eV too high (18%). Some of the measured barriers count from H₂ dissolved in the oxide, which could move that first error by 0.1 eV (6%) either way. Those are all in Si, SiGe, SiC or SiO₂, and no other material's, passivant's or step's energy was checked. In 162 cases drawn at random, a wider search from another seed found a top over 0.1 eV lower in r²SCAN for 11, by up to 1.05 eV (65% of its barrier). In 124 cases, VASP's r²SCAN barrier on the same structures differed by 0.01 eV on average (0.9%).", "notes": ["In HSE06 Si97 doesn't end bare, but bonded to Al127 too."], "conventions": "The reaction energy is the end's less the start's. Each is this route's own local minimum, with the reactants or the products side by side, and their lowest form can lie well under it. Atoms keep their numbers in the clean stack, but for added ones and the site's own H, which follow those, and z runs across the layers. Each near atom is given in one periodic image, so a bond may cross the cell's edge. An IAO charge is an atom's charge in our DFT code's intrinsic atomic orbitals.", "bonds_in_HSE06": {"broken": ["Si97–H256"], "formed": ["Si97–Al127", "O216–H256"]}, "barrier_eV": {"HSE06": 0.68, "HISS": 0.85, "r²SCAN": 0.68, "RPBE": 0.57}, "reverse_barrier_eV": {"HSE06": 0.7, "HISS": 0.78, "r²SCAN": 0.57, "RPBE": 0.53}, "reaction_energy_eV": {"HSE06": -0.02, "HISS": 0.07, "r²SCAN": 0.11, "RPBE": 0.04}, "agreement_of_the_functionals": {"spread_of_the_barrier": "0.28 eV, or 41% of HSE06's barrier", "all_give_the_reaction_energy_one_sign": false}, "paths": {"HSE06": {"distance_along_it_angstrom": [0.0, 0.44, 0.89, 1.31, 1.8, 2.31, 2.79], "uncorrected_energy_eV": [0.0, 0.04, 0.29, 0.69, 0.19, 0.01, -0.01], "lengths_angstrom": {"Si97–Al127": [3.11, 3.1, 2.98, 2.87, 2.75, 2.6, 2.57], "Si97–H256": [1.49, 1.49, 1.53, 1.77, 2.21, 2.49, 2.58], "O216–H256": [2.3, 2.14, 1.79, 1.31, 0.99, 0.97, 0.97]}}, "r²SCAN": {"distance_along_it_angstrom": [0.0, 0.38, 0.86, 1.29, 1.78, 2.24, 2.74], "uncorrected_energy_eV": [0.0, 0.03, 0.29, 0.69, 0.29, 0.15, 0.12], "lengths_angstrom": {"Si97–Al127": [3.1, 3.09, 2.98, 2.86, 2.74, 2.61, 2.57], "Si97–H256": [1.49, 1.49, 1.53, 1.78, 2.22, 2.46, 2.57], "O216–H256": [2.3, 2.15, 1.8, 1.3, 1.0, 0.97, 0.97]}}}, "hydrogen's_vibrations_in_r²SCAN": {"moving_atoms_with_all_others_held": ["H256"], "harmonic_modes_per_cm": {"start": [623, 730, 2148], "top": ["1129i", 885, 1289], "end": [359, 996, 3560]}, "zero_point_energy_to_add_eV": {"barrier": {"H": -0.082, "D": -0.058}, "reverse_barrier": {"H": -0.17, "D": -0.12}, "reaction_energy": {"H": 0.088, "D": 0.062}}}, "rates": {"about": "Estimates as (kT/h) exp(−barrier/kT), with any zero-point term above, and with no entropy or tunnelling. They are for atoms that already lie as at that end, so the supply of a reactant isn't in them. A barrier under 0.15 eV has none, nor has a path with no top between its ends, or an end that is held or that lies over a dip. The isotope ratio is from the harmonic partition functions of the modes above. An error of 0.1 eV is a factor of 18 at 125 °C, and of 6 at 400 °C.", "forward at 125 °C": {"log10_per_second": {"HSE06": 5.3, "HISS": 3.2, "r²SCAN": 5.3, "RPBE": 6.7}, "spread_in_decades": 3.5, "rate_over_that_with_D_for_every_moving_H": 2.3}, "forward at 400 °C": {"log10_per_second": {"HSE06": 8.7, "HISS": 7.4, "r²SCAN": 8.7, "RPBE": 9.5}, "spread_in_decades": 2.1, "rate_over_that_with_D_for_every_moving_H": 1.8}, "reverse at 125 °C": {"log10_per_second": {"HSE06": 6.2, "HISS": 5.2, "r²SCAN": 7.9, "RPBE": 8.4}, "spread_in_decades": 3.2, "rate_over_that_with_D_for_every_moving_H": 4.9}, "reverse at 400 °C": {"log10_per_second": {"HSE06": 9.2, "HISS": 8.6, "r²SCAN": 10.2, "RPBE": 10.5}, "spread_in_decades": 1.9, "rate_over_that_with_D_for_every_moving_H": 2.7}}, "electrons_in_HSE06": {"gap of Si, eV": 1.13, "start": {"iao_charges": {"H256": -0.06, "Si97": 0.07, "O216": -0.94}}, "top": {"iao_charges": {"H256": 0.19, "Si97": -0.2, "O216": -0.86}}, "end": {"iao_charges": {"H256": 0.39, "Si97": -0.26, "O216": -0.77}, "localised orbitals over the valence edge of Si": [{"eV": -0.48, "spin": "both", "filling": 1.0, "largest_shares": {"Si97": 0.21, "Al127": 0.07, "Si98": 0.06, "Si91": 0.05}}]}}, "ends_in_HSE06": {"start": [{"atom": "H256", "bonds_angstrom": {"Si97": 1.491}}, {"atom": "Si97", "bonds_angstrom": {"H256": 1.491, "Si94": 2.309, "Si91": 2.314, "Si98": 2.387}, "bond_angles_degrees": [102.6, 106.0, 106.7, 106.7, 111.4, 121.8]}, {"atom": "O216", "bonds_angstrom": {"Al127": 1.713, "Al214": 1.765}, "bond_angles_degrees": [137.4]}], "end": [{"atom": "H256", "bonds_angstrom": {"O216": 0.965}}, {"atom": "Si97", "bonds_angstrom": {"Si91": 2.323, "Si94": 2.344, "Si98": 2.357, "Al127": 2.571}, "bond_angles_degrees": [73.2, 101.8, 108.7, 113.7, 118.5, 126.2]}, {"atom": "O216", "bonds_angstrom": {"H256": 0.965, "Al214": 1.858, "Al127": 1.888}, "bond_angles_degrees": [100.9, 110.6, 144.3]}]}, "near_atoms_in_HSE06_angstrom": {"start": {"H256": [-0.55, 0.7, -0.28], "O216": [0.78, -0.48, 1.19], "Si97": [-0.24, 0.99, -1.71], "Al127": [0.91, 1.23, 1.18], "Al214": [0.15, -1.73, 2.25], "O205": [-0.36, 2.43, 1.58], "Si91": [0.74, -0.84, -2.74], "O109": [1.47, 2.74, 0.12], "O139": [-1.43, -0.89, 2.71], "O111": [2.89, -1.8, -0.31], "O245": [-2.81, 0.99, 1.5], "Si98": [1.45, 2.67, -1.54], "Si100": [1.97, -2.37, -1.49], "O230": [2.2, 1.44, 2.39], "Al169": [-1.76, 1.98, 2.53], "O105": [0.87, -3.49, -0.96], "Si94": [-2.09, 2.04, -2.59], "O248": [1.54, -3.03, 1.9], "O213": [-0.9, -3.31, 1.99], "Al137": [3.03, -2.24, 1.35], "O155": [0.67, -1.31, 4.01], "Al199": [3.74, 0.6, 2.3], "O235": [3.58, -1.1, 2.58], "Si82": [2.16, 0.49, -4.04], "Si81": [-0.75, 3.32, -4.05]}, "top, those over 0.1 Å from the start": {"H256": [0.0, 0.0, 0.0], "O216": [0.57, -0.4, 1.11], "Si97": [-0.16, 0.89, -1.52], "Al127": [0.9, 1.34, 1.11], "O109": [1.52, 2.84, 0.15], "Si94": [-2.01, 1.96, -2.47]}, "end, those over 0.1 Å from the start": {"H256": [0.42, -0.82, 0.26], "O216": [0.59, -0.53, 1.17], "Si97": [-0.03, 1.0, -1.5], "Al127": [0.82, 1.32, 0.9], "Al214": [0.06, -1.83, 2.39], "O109": [1.5, 2.97, 0.1], "O111": [2.8, -1.74, -0.25], "Si98": [1.52, 2.77, -1.56], "O230": [2.07, 1.34, 2.26], "Si94": [-1.93, 1.99, -2.45]}}, "run_times": ["r²SCAN relaxation in our DFT code (255 atoms): 63 s on 16 vCPUs (AMD EPYC).", "r²SCAN single point with a search for lower states in our DFT code, 4 runs (255 atoms): 110 to 331 s each on 16 vCPUs (AMD EPYC, Intel Xeon Platinum 8124M).", "sketches of the reaction's routes from a model of springs: 4 s on 2 vCPUs (Intel Xeon).", "searches for saddles and their ends with a learned potential, and not DFT (255 atoms): 37 s on one shared H100.", "r²SCAN single point in our DFT code, 4 runs (255 atoms): 33 to 43 s each on 16 vCPUs (AMD EPYC).", "r²SCAN relaxation of a reaction's end in our DFT code, 2 runs (255 atoms): 73 to 94 s each on 16 vCPUs (AMD EPYC, Intel Xeon).", "r²SCAN elastic band in our DFT code (255 atoms): 1,129 s on 16 vCPUs (Intel Xeon).", "HSE06 relaxation in our DFT code (255 atoms): 289 s on 16 vCPUs (AMD EPYC).", "HSE06 single point with a search for lower states in our DFT code, 4 runs (255 atoms): 433 to 693 s each on 32 vCPUs (AMD EPYC, Intel Xeon).", "HSE06 relaxation of a reaction's end in our DFT code, 2 runs (255 atoms): 443 to 517 s each on 16 vCPUs (Intel Xeon, Intel Xeon Platinum 8488C).", "HSE06 elastic band in our DFT code (255 atoms): 1,843 s on 32 vCPUs (Intel Xeon).", "HISS single point with a search for lower states in our DFT code, 4 runs (255 atoms): 512 to 621 s each on 32 vCPUs (AMD EPYC).", "RPBE single point with a search for lower states in our DFT code, 4 runs (255 atoms): 68 to 311 s each on 16 vCPUs (AMD EPYC, Intel Xeon).", "r²SCAN displacements of hydrogen in our DFT code, 3 runs (255 atoms): 234 to 462 s each on 16 vCPUs (Intel Xeon)."]}